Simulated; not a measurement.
{"formula": "RhTaO4", "space_group": "P2/c", "property": "Bader charges", "method": {"name": "r²SCAN, with Bader's analysis of the density", "program": "our DFT code", "known_error": "In our tests on over 100 crystals, our DFT code's and VASP's mean charges of an element differed by 0.01 e in the median, and by about 0.3 e at most, in perchlorates, where our DFT code's match a calculation with all the electrons."}, "notes": ["Sites are numbered by element in the order of the structure's list, and are given only where an element's atoms differ by 0.05 e or more.", "A Bader charge is not an oxidation state: in a salt it's usually smaller, and in an alloy it also counts how the atoms share the space.", "Our own script averages the atoms' charges, and gives any maximum of the density on a bond between two like atoms of a non-metal or metalloid to those atoms.", "The values leave out spin–orbit coupling."], "caution": "The crystal's structure or ground state is in some doubt; see the notes after the results.", "structure": {"cell": {"a": 4.543, "b": 5.688, "c": 5.122, "beta": 90.3}, "sites": [["Rh", "2e", 0, 0.1445, 0.25], ["Ta", "2f", 0.5, 0.6653, 0.25], ["O", "4g", 0.2339, 0.1166, 0.9145], ["O", "4g", 0.2741, 0.3896, 0.4244]], "relaxed_in": "r²SCAN", "starting_structure": "a calculated one from the Open Quantum Materials Database"}, "values": {"mean_charges_e": {"Rh": 1.49, "Ta": 3.01, "O": -1.12}, "charges_of_unlike_sites_e": {"O1": -1.06, "O2": -1.18}, "mean_basin_volumes_Å3": {"Rh": 11.7, "Ta": 9.2, "O": 11.3}}, "ground_state": {"method": "r²SCAN", "program": "our DFT code", "energy_above_hull_meV_per_atom": 35, "magnetic_order": "none"}, "notes_on_the_results": {"notes": ["The remaining notes are on the crystal's structure and ground state.", "The crystal lies 35 meV per atom above another structure of this formula, one from our own calculations in space group P-42_1m.", "In our tests on compounds of Rh, Ir, Pd, Pt or Au with oxygen or a halogen, so narrow a gap in r²SCAN was typically 45 to 65% narrower than HSE06's, which may itself be too wide."]}, "run_times": {"this_property": ["Our DFT code, r²SCAN single point with Bader charges (12 atoms, 300 k-points): 30 s on 4 vCPUs (Intel Xeon)."]}}